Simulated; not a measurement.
{"formula": "LiAgPdCl6", "space_group": "P4_2nm", "property": "Bader charges", "method": {"name": "r²SCAN, with Bader's analysis of the density", "program": "our DFT code", "known_error": "In our tests on over 100 crystals, our DFT code's and VASP's mean charges of an element differed by 0.01 e in the median, and by about 0.3 e at most, in perchlorates, where our DFT code's match a calculation with all the electrons."}, "notes": ["A Bader charge is not an oxidation state: in a salt it's usually smaller, and in an alloy it also counts how the atoms share the space.", "Our own script averages the atoms' charges, and gives any maximum of the density on a bond between two like atoms of a non-metal or metalloid to those atoms.", "The remaining notes are on the crystal's structure and ground state.", "r²SCAN puts Cu's and Ag's filled d levels too high, so such a compound's gap is typically 1 to 2 eV too narrow, and can close."], "structure": {"cell": {"a": 5.992, "c": 11.166}, "sites": [["Li", "2a", 0, 0, 0], ["Ag", "2a", 0, 0, 0.3263], ["Pd", "2a", 0, 0, 0.6691], ["Cl", "4c", 0.1865, 0.1865, 0.8238], ["Cl", "4c", 0.1905, 0.1905, 0.5153], ["Cl", "4c", 0.2199, 0.2199, 0.1685]], "relaxed_in": "r²SCAN", "starting_structure": "a calculated one from the Alexandria database"}, "values": {"mean_charges_e": {"Li": 0.92, "Ag": 0.76, "Pd": 1.02, "Cl": -0.45}, "mean_basin_volumes_Å3": {"Li": 3.9, "Ag": 17.4, "Pd": 13.1, "Cl": 27.7}}, "ground_state": {"method": "r²SCAN", "program": "our DFT code", "energy_above_hull_meV_per_atom": 37, "magnetic_order": "none"}, "run_times": {"this_property": ["Our DFT code, r²SCAN single point with Bader charges (18 atoms, 100 k-points): 69 s on 4 vCPUs (Intel Xeon)."]}}